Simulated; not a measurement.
{"formula": "CdV2O6", "space_group": "C2/m", "property": "lattice thermal conductivity", "of": {"temperature_K": 300}, "method": {"name": "the phonons' Boltzmann equation with three-phonon, four-phonon and isotope scattering, and wave-like tunnelling between branches, on forces from r²SCAN", "program": "The DFT code, phono3py 4.13 and FourPhonon 1.3, with our own scripts for the force constants", "known_error": "In our test of r²SCAN near 300 K on 44 crystals that are bonded in three dimensions, it lay typically 13% above single crystals' measured values and 50% above polycrystals', and one in ten was off by a factor of 2."}, "notes": ["The conductivity is a mean over directions, for the perfect lattice as it is at 0 K, whether or not that survives to this temperature.", "The force constants were fitted to the forces in 158 randomly displaced supercells, with Born charges found by perturbation theory with r²SCAN.", "The strongest bonds set the cubic forces' share, which says little of a loosely held atom.", "The carriers' medians are weighted by the heat that each mode carries, and that of the free path needn't be the product of the other two. These medians follow whichever modes still carry the heat, so more scattering can raise them.", "The carriers' speed along a direction is only its part that way, and the figures that name no direction are of the mean.", "Branches are counted from the lowest at each wavevector.", "The phonons' mesh has 1,050 wavevectors, and a listed mode's share of the heat is that of all its equivalent wavevectors together. The modes nearest Γ also stand for the longer waves that the mesh misses, so their shares, and those of the lowest frequencies, depend on the mesh.", "Tunnelling between branches is in the conductivity, and is left out of the shares of the heat and of the medians.", "An element's sites are numbered in the order in which the structure lists them.", "Wavevectors q are in the reciprocal axes of the conventional cell.", "The remaining notes are on the crystal's structure and ground state.", "In our tests on thirteen oxides of pentavalent V, the gap in r²SCAN was from 13% narrower than the measured one to 30% wider, and more often wider."], "structure": {"cell": {"a": 9.403, "b": 3.538, "c": 6.979, "beta": 112.48}, "sites": [["Cd", "2a", 0, 0, 0], ["V", "4i", 0.1863, 0, 0.6398], ["O", "4i", 0.0298, 0, 0.6976], ["O", "4i", 0.3051, 0, 0.4361], ["O", "4i", 0.3338, 0, 0.8706]], "relaxed_in": "r²SCAN", "starting_structure": "a measured one from the Crystallography Open Database"}, "values": {"conductivity_W_per_m_K": 4.4, "conductivity_by_axis_W_per_m_K": {"a": 3.0, "b": 7.0, "c": 3.3}, "principal_conductivities_W_per_m_K": [2.7, 3.4, 7.0], "isotopically_pure_conductivity_W_per_m_K": 4.4, "conductivity_in_100_nm_grains_W_per_m_K": 3.7, "conductivity_by_axis_within_one_100_nm_grain_W_per_m_K": {"a": 2.3, "b": 6.1, "c": 2.7}, "frequency_below_which_heat_is_carried_in_100_nm_grains_cm-1": {"50%": 118, "90%": 552}, "percent_of_heat_by_the_lowest_three_branches_in_100_nm_grains": 48, "lattice_thermal_diffusivity_mm2_per_s": 1.7, "isochoric_heat_capacity_MJ_per_m3_K": 2.57, "heat_carriers": {"median_free_path_nm": 5.5, "median_speed_km_per_s": 2.8, "median_lifetime_ps": 2.6, "percent_of_heat_capacity_that_carries_half_the_heat": 4.5}, "heat_carriers_along_the_best_direction": {"median_speed_km_per_s": 2.5, "median_lifetime_ps": 1.6, "percent_of_heat_capacity_that_carries_half_the_heat": 3.7}, "heat_carriers_along_the_worst_direction": {"median_speed_km_per_s": 1.9, "median_lifetime_ps": 3.3, "percent_of_heat_capacity_that_carries_half_the_heat": 1.0}, "frequency_below_which_heat_is_carried_cm-1": {"50%": 91, "90%": 484}, "percent_of_heat_by_frequency_cm-1": {"0 to 100": 54, "100 to 200": 21, "200 to 300": 6, "300 to 400": 6, "400 to 500": 4, "500 to 600": 3, "600 to 700": 3, "over 700": 4}, "percent_of_heat_by_branch": {"1": 18, "2": 22, "3": 16, "4": 4, "5": 4, "6": 4, "7 to 27": 31}, "modes_that_carry_the_most_heat": [{"branch": 2, "at": "q = (1/5, 0, −1/7)", "equivalent_wavevectors": 2, "frequency_cm-1": 25, "speed_km_per_s": 2.9, "lifetime_ps": 86, "percent_of_heat": 2.6}, {"branch": 1, "at": "q = (0, 1/15, 0)", "equivalent_wavevectors": 2, "frequency_cm-1": 18, "speed_km_per_s": 3.0, "lifetime_ps": 82, "percent_of_heat": 2.2}, {"branch": 2, "at": "q = (0, 1/15, 0)", "equivalent_wavevectors": 2, "frequency_cm-1": 23, "speed_km_per_s": 3.7, "lifetime_ps": 47, "percent_of_heat": 1.9}, {"branch": 2, "at": "q = (1/5, 0, 0)", "equivalent_wavevectors": 2, "frequency_cm-1": 28, "speed_km_per_s": 3.5, "lifetime_ps": 38, "percent_of_heat": 1.7}, {"branch": 3, "at": "q = (0, 1/15, 0)", "equivalent_wavevectors": 2, "frequency_cm-1": 42, "speed_km_per_s": 6.0, "lifetime_ps": 14, "percent_of_heat": 1.5}, {"branch": 2, "at": "q = (0, 0, 1/7)", "equivalent_wavevectors": 2, "frequency_cm-1": 24, "speed_km_per_s": 3.3, "lifetime_ps": 39, "percent_of_heat": 1.5}, {"branch": 1, "at": "q = (1/5, 1/15, −1/7)", "equivalent_wavevectors": 4, "frequency_cm-1": 31, "speed_km_per_s": 2.9, "lifetime_ps": 24, "percent_of_heat": 1.1}, {"branch": 3, "at": "q = (0, 1/15, 1/7)", "equivalent_wavevectors": 4, "frequency_cm-1": 55, "speed_km_per_s": 5.3, "lifetime_ps": 6.8, "percent_of_heat": 1.1}], "heat_capacity_weighted_anharmonic_linewidth_percent_of_frequency": 3.1, "cubic_forces_at_classical_thermal_displacements_percent_of_harmonic": 15, "four_phonon_percent_of_heat_carrying_phonons_scattering": 10, "tunnelling_percent_of_conductivity": 10}, "ground_state": {"method": "r²SCAN", "program": "dft", "energy_above_hull_meV_per_atom": 0, "magnetic_order": "none"}, "notes_on_the_results": {"notes": ["The direction of the lowest principal value lies 18° from the normal to b and c.", "The conductivity would be 11% higher without four-phonon scattering, and 1% lower in the relaxation-time approximation.", "Our own correction for the longest sound waves, which phono3py's mesh samples poorly, gives 9% of the conductivity.", "The grains' walls are taken to scatter every phonon. The conductivity in grains includes 0.44 W/(m K) of tunnelling, which was calculated again with the walls' scattering added to the modes' widths. The values by axis within one grain include tunnelling.", "Tunnelling isn't calculated again for the mean values without four-phonon scattering and with one isotope of each element, but is held at 0.44 W/(m K).", "By the fitted force constants, the lowest optical mode at Γ is 115 cm⁻¹, moving the atoms mostly along b, with 58% of its kinetic energy on Cd, 26% on V and 16% on O; and the lowest mode of the waves that double the cell, at q = (0, 0, 1/2), is 51 cm⁻¹, with 52% of its kinetic energy on Cd, 27% on V and 21% on O (10% on O3). A mode can be low because its atoms are heavy, so these shares needn't show which atom is held most loosely.", "A separate calculation of its harmonic spectrum, by frozen waves, found no imaginary mode at its own wavevectors."]}, "run_times": {"this_property": ["Drawing of randomly displaced supercells: 2 s on 4 vCPUs (AMD EPYC).", "r²SCAN single point, 148 runs: from 7 s (27 atoms, 2×2×2 k-mesh) to 24 s (27 atoms, 24 k-points) on 4 vCPUs (AMD EPYC), summing to 38 min.", "r²SCAN single point, 14 runs (45 atoms, 12 k-points): 8 to 11 s each on 16 vCPUs (AMD EPYC), summing to 2.1 min.", "r²SCAN DFPT permittivity and Born charges with their ground state (9 atoms, 144 k-points, further k-points of its own for the field's response): 10 s on 16 vCPUs (AMD EPYC).", "phono3py and FourPhonon, phonon Boltzmann transport with three-phonon scattering and randomly sampled four-phonon processes, after a fit of force constants to given forces (9 atoms, 1,050 three-phonon q-points): 4.5 min on 16 vCPUs (Intel Xeon).", "Together these used 4.4 vCPU-hours."]}}